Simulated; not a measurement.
{"series": "decomposition of an adsorbed fragment, as the crystal changes (reaction: GeH₂* → GeH* + H*; face: (001)-2×1; cover of the other sites: none; site: the two atoms of one dimer, bridged)", "what_changes": "the crystal", "about": "These values are gathered from the members' own records, and the series may have further members that aren't given here. A pair of members is compared in the methods that have both. The methods disagree on it if two put it in opposite orders, each by more than any stated margin, and it's otherwise too close to tell if one is within that margin. Signs are counted likewise. A percentage is null where the mean size is within the margin. Agreement between methods doesn't show that they're right.", "quantities": [{"quantity": "the barrier from the lowest earlier minimum on the surface to the saddle, in eV", "methods_and_checks": ["Plane-wave PAW DFT on slabs in the DFT code, with no zero-point terms. A learned potential proposed the structures, r²SCAN+rVV10 converged them, and any other method is a single point on those. This sort of step missed our check against measurements. Against a barrier that we estimated from the measured lifetime of SiH₃ on Si(001) and an assumed prefactor, with zero-point terms added and the lowest of our mechanisms, r²SCAN+rVV10 was 0.34 eV too low (36% of its size). On the same structures the error was 0.34 eV (37%) in HSE06-D3(BJ), 0.53 eV (56%) in rev-vdW-DF2, 0.40 eV (43%) in RPBE. RPBE has no dispersion term, so can put a state that dispersion binds, as it does a large adsorbed molecule, far too high. The methods' agreement is therefore also counted without it."], "members": [{"member": "Ge, bridging the two atoms of one dimer (Ge and Ge)", "r²SCAN+rVV10": 0.98, "HSE06-D3(BJ)": 1.14, "rev-vdW-DF2": 0.77, "RPBE": 0.88}, {"member": "Si, bridging the two atoms of one dimer (Si and Si)", "note": "Its own record lists a doubt.", "r²SCAN+rVV10": 0.79, "HSE06-D3(BJ)": 0.92, "rev-vdW-DF2": 0.69, "RPBE": 0.73}], "agreement": {"margin": 0.03, "all methods but RPBE": {"on_each_member's_sign": {"agree": 2, "disagree": 0}, "on_each_pair's_order": {"agree": 1, "disagree": 0}}, "all methods": {"on_each_member's_sign": {"agree": 2, "disagree": 0}, "on_each_pair's_order": {"agree": 1, "disagree": 0}}, "HSE06-D3(BJ) against r²SCAN+rVV10": {"on_each_member's_sign": {"agree": 2, "disagree": 0}, "on_each_pair's_order": {"agree": 1, "disagree": 0}, "mean_difference": 0.145, "mean_absolute_difference_as_percent_of_the_mean_size": 16.4, "mean_absolute_difference_in_changes_between_members_as_percent_of_their_mean_size": 15.8}, "rev-vdW-DF2 against r²SCAN+rVV10": {"on_each_member's_sign": {"agree": 2, "disagree": 0}, "on_each_pair's_order": {"agree": 1, "disagree": 0}, "mean_difference": -0.155, "mean_absolute_difference_as_percent_of_the_mean_size": 17.5, "mean_absolute_difference_in_changes_between_members_as_percent_of_their_mean_size": 57.9}, "RPBE against r²SCAN+rVV10": {"on_each_member's_sign": {"agree": 2, "disagree": 0}, "on_each_pair's_order": {"agree": 1, "disagree": 0}, "mean_difference": -0.08, "mean_absolute_difference_as_percent_of_the_mean_size": 9.0, "mean_absolute_difference_in_changes_between_members_as_percent_of_their_mean_size": 21.1}}}, {"quantity": "the largest rise on the whole way from the reactants to the products, any desorption included, in eV", "methods_and_checks": ["Plane-wave PAW DFT on slabs in the DFT code, with no zero-point terms. A learned potential proposed the structures, r²SCAN+rVV10 converged them, and any other method is a single point on those. This sort of step missed our check against measurements. Against a barrier that we estimated from the measured lifetime of SiH₃ on Si(001) and an assumed prefactor, with zero-point terms added and the lowest of our mechanisms, r²SCAN+rVV10 was 0.34 eV too low (36% of its size). On the same structures the error was 0.34 eV (37%) in HSE06-D3(BJ), 0.53 eV (56%) in rev-vdW-DF2, 0.40 eV (43%) in RPBE. RPBE has no dispersion term, so can put a state that dispersion binds, as it does a large adsorbed molecule, far too high. The methods' agreement is therefore also counted without it."], "members": [{"member": "Ge, bridging the two atoms of one dimer (Ge and Ge)", "r²SCAN+rVV10": 0.98, "HSE06-D3(BJ)": 1.14, "rev-vdW-DF2": 0.77, "RPBE": 0.88}, {"member": "Si, bridging the two atoms of one dimer (Si and Si)", "note": "Its own record lists a doubt.", "r²SCAN+rVV10": 0.79, "HSE06-D3(BJ)": 0.92, "rev-vdW-DF2": 0.69, "RPBE": 0.73}], "agreement": {"margin": 0.03, "all methods but RPBE": {"on_each_member's_sign": {"agree": 2, "disagree": 0}, "on_each_pair's_order": {"agree": 1, "disagree": 0}}, "all methods": {"on_each_member's_sign": {"agree": 2, "disagree": 0}, "on_each_pair's_order": {"agree": 1, "disagree": 0}}, "HSE06-D3(BJ) against r²SCAN+rVV10": {"on_each_member's_sign": {"agree": 2, "disagree": 0}, "on_each_pair's_order": {"agree": 1, "disagree": 0}, "mean_difference": 0.145, "mean_absolute_difference_as_percent_of_the_mean_size": 16.4, "mean_absolute_difference_in_changes_between_members_as_percent_of_their_mean_size": 15.8}, "rev-vdW-DF2 against r²SCAN+rVV10": {"on_each_member's_sign": {"agree": 2, "disagree": 0}, "on_each_pair's_order": {"agree": 1, "disagree": 0}, "mean_difference": -0.155, "mean_absolute_difference_as_percent_of_the_mean_size": 17.5, "mean_absolute_difference_in_changes_between_members_as_percent_of_their_mean_size": 57.9}, "RPBE against r²SCAN+rVV10": {"on_each_member's_sign": {"agree": 2, "disagree": 0}, "on_each_pair's_order": {"agree": 1, "disagree": 0}, "mean_difference": -0.08, "mean_absolute_difference_as_percent_of_the_mean_size": 9.0, "mean_absolute_difference_in_changes_between_members_as_percent_of_their_mean_size": 21.1}}}, {"quantity": "the reaction energy, in eV", "methods_and_checks": ["Plane-wave PAW DFT on slabs in the DFT code, with no zero-point terms. A learned potential proposed the structures, r²SCAN+rVV10 converged them, and any other method is a single point on those. This sort of step missed our check against measurements. Against a barrier that we estimated from the measured lifetime of SiH₃ on Si(001) and an assumed prefactor, with zero-point terms added and the lowest of our mechanisms, r²SCAN+rVV10 was 0.34 eV too low (36% of its size). On the same structures the error was 0.34 eV (37%) in HSE06-D3(BJ), 0.53 eV (56%) in rev-vdW-DF2, 0.40 eV (43%) in RPBE. RPBE has no dispersion term, so can put a state that dispersion binds, as it does a large adsorbed molecule, far too high. The methods' agreement is therefore also counted without it."], "members": [{"member": "Ge, bridging the two atoms of one dimer (Ge and Ge)", "r²SCAN+rVV10": -0.12, "HSE06-D3(BJ)": -0.07, "rev-vdW-DF2": -0.23, "RPBE": -0.13}, {"member": "Si, bridging the two atoms of one dimer (Si and Si)", "note": "Its own record lists a doubt.", "r²SCAN+rVV10": -0.38, "HSE06-D3(BJ)": -0.27, "rev-vdW-DF2": -0.33, "RPBE": -0.28}], "agreement": {"margin": 0.03, "all methods but RPBE": {"on_each_member's_sign": {"agree": 2, "disagree": 0}, "on_each_pair's_order": {"agree": 1, "disagree": 0}}, "all methods": {"on_each_member's_sign": {"agree": 2, "disagree": 0}, "on_each_pair's_order": {"agree": 1, "disagree": 0}}, "HSE06-D3(BJ) against r²SCAN+rVV10": {"on_each_member's_sign": {"agree": 2, "disagree": 0}, "on_each_pair's_order": {"agree": 1, "disagree": 0}, "mean_difference": 0.08, "mean_absolute_difference_as_percent_of_the_mean_size": 32.0, "mean_absolute_difference_in_changes_between_members_as_percent_of_their_mean_size": 23.1}, "rev-vdW-DF2 against r²SCAN+rVV10": {"on_each_member's_sign": {"agree": 2, "disagree": 0}, "on_each_pair's_order": {"agree": 1, "disagree": 0}, "mean_difference": -0.03, "mean_absolute_difference_as_percent_of_the_mean_size": 32.0, "mean_absolute_difference_in_changes_between_members_as_percent_of_their_mean_size": 61.5}, "RPBE against r²SCAN+rVV10": {"on_each_member's_sign": {"agree": 2, "disagree": 0}, "on_each_pair's_order": {"agree": 1, "disagree": 0}, "mean_difference": 0.045, "mean_absolute_difference_as_percent_of_the_mean_size": 22.0, "mean_absolute_difference_in_changes_between_members_as_percent_of_their_mean_size": 42.3}}}]}